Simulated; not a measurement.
{"formula": "Ge8Se7S", "space_group": "P-1", "property": "band gap under pressure", "method": {"name": "r²SCAN+rVV10, from cells of slightly less and more volume with the shape and atoms relaxed, at 0 K", "program": "dft", "known_error": "In our tests of r²SCAN on nine mostly stiff crystals without moments, the gap's dE/d ln V was on average 1.0 eV from the measured one and its dE/dP 7 meV per GPa, though a soft crystal's error per GPa can be many times that."}, "notes": ["Its molecules, chains or layers are only weakly bound to one another, so the modulus, and any slope per GPa, is rough."], "caution": "The crystal's structure or ground state is in some doubt; see the notes after the results.", "values": {"gap_slope_with_pressure_meV_per_GPa": -61.7, "gap_slope_with_log_volume_eV": 1.59, "least_direct_gap_slope_with_log_volume_eV": null, "hydrostatic_bulk_modulus_GPa": 25.8}, "structure": {"cell": {"a": 8.805, "b": 8.805, "c": 11.539, "alpha": 73.81, "beta": 73.65, "gamma": 62.17}, "sites": [["Ge", "2i", 0.088, 0.2162, 0.1227], ["Ge", "2i", 0.0898, 0.4721, 0.6256], ["Ge", "2i", 0.1533, 0.0244, 0.8768], ["Ge", "2i", 0.1587, 0.7781, 0.3762], ["Ge", "2i", 0.3332, 0.7267, 0.6297], ["Ge", "2i", 0.3495, 0.4641, 0.1214], ["Ge", "2i", 0.4004, 0.2845, 0.8785], ["Ge", "2i", 0.409, 0.0274, 0.3754], ["Se", "2i", 0.0305, 0.5211, 0.1459], ["Se", "2i", 0.1023, 0.0964, 0.3512], ["Se", "2i", 0.1471, 0.1537, 0.6481], ["Se", "2i", 0.2808, 0.7701, 0.1469], ["Se", "2i", 0.358, 0.3437, 0.3496], ["Se", "2i", 0.3936, 0.4076, 0.6505], ["Se", "2i", 0.4698, 0.9778, 0.8529], ["S", "2i", 0.2156, 0.7361, 0.8467]], "relaxed_in": "r²SCAN+rVV10", "starting_structure": "an ordered model of a disordered alloy, made by putting other elements into a structure from the Materials Project or the Crystallography Open Database and relaxing it with the learned potential PET-OMat"}, "ground_state": {"method": "r²SCAN+rVV10", "program": "dft", "energy_above_hull_meV_per_atom": 30, "band_gap_eV": 1.07, "magnetic_order": "none"}, "notes_on_the_results": {"notes": ["With 2% less and more volume (steps of 0.02 in ln V), and the shape and atoms relaxed, the pressure changes by +0.55 and −0.48 GPa, which is a bulk modulus of 25.8 GPa. Each 1% of volume changes a by 0.15%, b by 0.15% and c by 0.38%, and the angles too.", "The r²SCAN+rVV10 gap changes by −30 meV when squeezed and by +34 meV when stretched, so dE/d ln V is 1.59 eV and dE/dP is −61.7 meV per GPa.", "The least direct gap is given no slope, since the cell folds the bands of a smaller one.", "The remaining notes are on the crystal's structure and ground state.", "At its size, the gap in r²SCAN+rVV10 is typically 20 to 40% too narrow, by our tests, and can be under half the real one."]}, "run_times": {"this_property": ["r²SCAN+rVV10 relaxation in a fixed cell, 11 runs (32 atoms, 60 k-points): from 57 s (3 steps) to 2.4 min (6 steps) on 16 vCPUs (AMD EPYC), summing to 17 min.", "r²SCAN+rVV10 single point with band energies, 3 runs (32 atoms, 18 k-points, bands at 20 k-points): 18 to 23 s each on 16 vCPUs (AMD EPYC), summing to 63 s.", "Together these used 4.8 vCPU-hours."]}}